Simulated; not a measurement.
{"formula": "Tm2Cr2C3", "space_group": "C2/m", "property": "magnetic ground state among collinear orders", "method": {"name": "r²SCAN", "program": "our DFT code", "known_error": "On metals of V to Ni other than oxides and halides in our tests, it told rightly whether a magnet has a net moment or is an antiferromagnet in 82 of 96, made strong magnets' net moments 14% too large on average, and gave moments to 13 of 22 that have no magnetic order. Its competing phases and elements may have used one too. Put on one zero, their energies agreed within 0.13 meV per atom in nine of ten, but about one magnetic run in fifty ended in another state."}, "notes": ["The moments are spins alone, and a site's is that within a sphere whose radius is about 0.4 of its atom's shortest bond.", "A label such as C1 counts that element's sites, in the structure's order.", "Tm is calculated as trivalent, with its 4f electrons held in the core, so their moment and levels are left out. Its PAW file is pslibrary's, regenerated with an added f projector that was set by agreement with VASP.", "r²SCAN can give a metal moments that are too large, or that the real one lacks, and can choose the wrong order."], "caution": "Some of these results are doubtful; see the notes after them.", "structure": {"cell": {"a": 10.384, "b": 3.335, "c": 5.453, "beta": 106.21}, "sites": [["Tm", "4i", 0.3923, 0, 0.6839], ["Cr", "4i", 0.1551, 0, 0.8857], ["C", "2a", 0, 0, 0], ["C", "4i", 0.2834, 0, 0.2338]], "relaxed_in": "r²SCAN", "starting_structure": "a calculated one from the Materials Project"}, "values": {"magnetic_order_without_4f_moments": "antiferromagnetic", "kind_of_order_is_decided_in_this_method": true, "net_moment_without_4f_moments_μB_per_formula_unit": 0.0, "site_moments_without_4f_moments_μB": {"Cr": [0.74, -0.74], "C1": [0.09, -0.09], "C2": [0.03, -0.03]}, "list_of_orders": [{"order": "the ground state's order (spins opposed in all of the Cr–Cr pairs at 2.62 Å, none at 3.77 Å and none at 4.53 Å)", "energy_meV_per_magnetic_atom": -3.6}, {"order": "spins opposed in all of the Cr–Cr pairs at 2.62 Å, none at 3.77 Å and all at 4.53 Å", "energy_meV_per_magnetic_atom": -2.9}, {"order": "spins opposed in all of the Cr–Cr pairs at 2.62 Å, half at 3.77 Å and all at 4.53 Å (0.4 to 0.8 μB on Cr)", "energy_meV_per_magnetic_atom": -0.2}, {"order": "parallel spins (0.6 μB on Cr)", "energy_meV_per_magnetic_atom": 0}]}, "ground_state": {"method": "r²SCAN", "program": "our DFT code", "energy_above_hull_meV_per_atom": 0}, "notes_on_the_results": {"notes": ["By their coarse meshes of k-points, the list's energies can be several meV off.", "Spins are opposed in all of the Cr–Cr pairs at 2.62 Å and in none at 3.34 Å. The spins form alternating (101) layers, 2.1 Å apart.", "This is the lowest state found from 19 collinear starts. The list's distances and energies, per Cr, are from rougher runs with fewer k-points, on the structure relaxed from parallel spins. With the two compared states relaxed and with the full k-points, this state lies 6.1 meV per Cr below parallel spins. The list leaves out further states, from +9.7 up."]}}